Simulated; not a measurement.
{"formula": "Sc12Fe6Al", "space_group": "Im-3", "property": "electric field gradients and quadrupole couplings", "method": {"name": "r²SCAN", "program": "dft", "known_error": "In our tests on 74 crystals, none a known magnet or with a U, 83 quadrupole couplings lay typically 10% from the measured ones, but small ones can be far off, and in four salts with nearly degenerate d orbitals Fe's Mössbauer splittings were mostly 1.6 to 3 times too large."}, "notes": ["The gradients are for atoms at rest. Vzz is the tensor's principal value of largest size. A coupling is the size of eQVzz/h, for the isotope's tabulated quadrupole moment Q (Stone, IAEA, INDC(NDS)-0833, 2021).", "The gradients are those of the magnetic state, whose order, uneven filling of the orbitals or slight distortion can give a site a gradient or an asymmetry that the structure's symmetry forbids. Where it makes a site's atoms differ, the largest is given. An NQR line leaves out the hyperfine field of that order, which would split it.", "The remaining notes are on the crystal's structure and ground state.", "r²SCAN puts the magnetic metals Cr, Fe and Co too low in energy beside many of their compounds, so one that has been made can seem unstable, most of all where that element is among its competing phases.", "r²SCAN can give a metal moments that are too large, or that the real one lacks, and can choose the wrong order."], "caution": "Some of these results are doubtful; see the notes after them.", "values": {"sites": {"Sc": {"Vzz_1e21_V_per_m2": -2.75, "asymmetry": 0.17, "Vzz_axis": "at 78° to its shortest bond (to Fe)", "isotope": "45Sc", "quadrupole_coupling_size_MHz": 14.6, "highest_NQR_line_MHz": 3.13}, "Fe": {"Vzz_1e21_V_per_m2": -5.24, "asymmetry": 0.45}, "Al": {"Vzz_1e21_V_per_m2": 0.0}}}, "structure": {"cell": {"a": 9.067}, "sites": [["Sc", "24g", 0, 0.1927, 0.2909], ["Fe", "12e", 0.1187, 0, 0.5], ["Al", "2a", 0, 0, 0]], "relaxed_in": "r²SCAN", "starting_structure": "a calculated one from the Alexandria database"}, "ground_state": {"method": "r²SCAN", "program": "dft", "energy_above_hull_meV_per_atom": 110, "magnetic_order": "ferromagnetic"}, "notes_on_the_results": {"notes": ["At Fe, a coarser mesh of k-points may change the gradient by up to a quarter, or by 0.04 × 10²¹ V/m² where it is small."]}, "run_times": {"this_property": ["r²SCAN single point with electric field gradients, 2 runs (19 atoms, spin-polarised): 40 s (256 k-points) and 65 s (8×8×8 k-mesh) on 16 vCPUs (Intel Xeon)."]}}